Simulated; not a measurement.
{"property": "adsorption energy", "adsorbate": "SiH4", "adsorbate_name": "silane", "adsorbate_formula": "H4Si", "surface": "bare Au(111)", "series": ["Adsorption of the hydrides of Si, P, S and Cl on bare Au(111), changing the element", "Adsorption of the chlorosilanes on bare Au(111), changing the number of Cl", "Adsorption of SiH4 on the close-packed faces of bare metals, changing the metal"], "definition": "The energy of the slab with one adsorbate, less those of the relaxed clean slab and the free adsorbate, so that a negative one means binding. It has no zero-point, thermal or spin–orbit term.", "method": "Plane-wave PAW DFT, with a dipole correction and Gaussian smearing of 0.2 eV, extrapolated to none. r²SCAN+rVV10 relaxed the slabs at a cutoff of 570 eV with a shifted 2×2 mesh, and their energies are single points with a shifted 4×4 mesh. rev-vdW-DF2 and vdW-DF2 each relaxed the lowest structure and its references again, with no search of its own (so a looser form may be lower in it) and with the slab scaled to its own lattice, at 510 eV (570 for vdW-DF2). The free adsorbate is in a box, at Γ with 0.01 eV of smearing. The DFT code's cutoffs are the middle of a smooth edge, and its single points have its search for lower electronic states. The slab's runs have no spin.", "slab": "The slab was cut from the bulk crystal, with 4 atomic layers. The lowest 2 are held at the bulk's places. Its cell has 64 Au, and one adsorbate on one side, which is 0.86 per nm².", "search": "The learned potential PET-MAD with D3 and another learned potential proposed poses from 208 starts and 48 further moves. DFT took a few steps in 10 trials, and went on to relax 4. The search was for the whole molecule, and didn't look for its reactions, whose products may lie much lower. Starts were put in contact, so a barrier may lie between the gas and a structure here.", "known_errors": "Against 16 measured energies of NH₃ and small organic molecules on Cu, Ag, Au and Pt, r²SCAN+rVV10 failed our check. It missed them by 0.22 eV on average (31% of their mean), always binding too strongly, and changes between like cases by 0.22 eV (42%). The other methods' errors in the energies were 11% in rev-vdW-DF2, 34% in vdW-DF2 and 55% in RPBE (4 cases). None of those adsorbates had Si. Against the RPA on its own structures, on Cu, Ru, Mo and TiN, r²SCAN+rVV10 bound molecules more strongly by 0.42 eV on average (44%, in 38 cases), and atoms and radicals by 0.45 eV (12%, in 17). rev-vdW-DF2 did so by 21% and 13%. In 70 random cases, two searches that were at least as thorough as this one differed by over 0.05 eV in five (by up to 1.2 eV, or about 50%), and in a sixth only one of them found a minimum with the molecule whole. So a lower structure is missed in a few per cent or more. In 25 cases, 1.3 to 2 times the area moved the energy by 0.02 eV on average (1%), and 0.19 at most. On ten metallic faces two more held layers moved CO's and O's energies by 0.06 eV on average (2%), and by 0.13 at most.", "notes": ["The slab lacks the real face's herringbone reconstruction."], "adsorption_energy_eV": {"r²SCAN+rVV10": -0.33, "rev-vdW-DF2": -0.24, "vdW-DF2": -0.21}, "agreement": "The 3 functionals agree on the sign. They span 0.12 eV, or 36% of r²SCAN+rVV10's value.", "in_r²SCAN+rVV10": {"geometry": {"about": "A bond here is a distance within 0.4 Å of the sum of two covalent radii, or 0.3 Å with H.", "binding": "No atom of it is within bonding distance of the surface, and it has no ordinary hydrogen bond.", "pair_that_comes_nearest_to_a_bond_ang": {"adsorbate H to surface Au": 2.7}, "height_of_its_lowest_Si_over_the_outermost_Au_ang": 3.19, "its_most_changed_bonds_free_and_adsorbed_ang": {"Si–H": [[1.481, 1.489], [1.481, 1.489], [1.481, 1.488], [1.481, 1.485]]}, "largest_move_in_the_slab_but_for_H_ang": {"Au": 0.02}, "shortest_distance_to_its_periodic_images_ang": 9.17}, "parts_of_the_energy_eV": {"straining_the_slab": 0.0, "straining_the_adsorbate": 0.0, "joining_the_two_in_those_shapes": -0.33}, "rVV10's_term_within_the_whole_eV": -0.21, "bader_charges_e": {"net_on_the_adsorbate's_atoms": 0.03}, "dipole_of_the_free_adsorbate_debye": 0.0, "work_function_clean_and_covered_eV": [5.26, 5.01], "d_band_centre_of_the_clean_site_from_the_fermi_level_eV": {"Au": -3.66}, "vibrations": {"about": "Harmonic and unscaled. The slab is fixed. Modes against the surface are rough, and those under 100 cm⁻¹ aren't listed.", "free_per_cm": [2243, 2243, 2242, 2233, 977, 977, 908, 907, 907], "adsorbed_per_cm": [2214, 2178, 2173, 2171, 940, 939, 883, 882, 849, 147, 141, 117], "change_of_zero_point_energy_on_adsorption_eV": 0.01}, "structure": {"about": "In Å, from the slab's nearest atom, with z along the outward normal.", "cell_ang": [[11.597, 0.0, 0.0], [-5.799, 10.044, 0.0], [0.0, 0.0, 24.0]], "adsorbate": ["Si -1.43 0.84 3.20", "H -1.42 2.24 2.68", "H -2.65 0.15 2.71", "H -1.41 0.85 4.68", "H -0.22 0.14 2.68"], "nearest_atoms_of_the_slab": ["Au 0.00 0.00 0.00", "Au -1.46 2.53 0.00", "Au -2.92 0.00 0.00", "Au 1.44 2.52 0.00", "Au -1.46 -2.51 0.00", "Au -4.37 2.52 0.00", "Au 2.89 0.01 0.01", "Au 1.44 -2.51 0.01", "Au -0.01 5.03 0.00", "Au -2.91 5.03 0.01"]}}, "as_the_other_functionals_relaxed_it": {"rev-vdW-DF2": {"lattice_longer_by_percent": 0.8, "distance_from_its_H_to_Au_ang": 2.82}, "vdW-DF2": {"lattice_longer_by_percent": 6.2, "distance_from_its_H_to_Au_ang": 3.2}}, "orbital_levels_from_the_vacuum_eV": {"about": "An empty level within 1.2 eV of the vacuum is left out.", "r²SCAN+rVV10": {"free_adsorbate": {"highest_filled": -8.83}}}, "runs_below": "They are those on the slab with its adsorbate, and any that ran out of memory. The references' had like inputs, and are left out with their warnings. The first steps were stopped after six on purpose, which the DFT code can call a failure.", "run_times": ["relaxations with a learned potential, and not DFT (69 atoms): 14 s on one shared H100.", "search for poses with the learned potential PET-MAD-S 1.6.0 and D3 (69 atoms): 553 s on 16 vCPUs (Intel Xeon).", "r²SCAN+rVV10 first steps from several poses in the DFT code, 3 runs (69 atoms): 473 to 1,571 s each on 8 vCPUs (AMD EPYC).", "r²SCAN+rVV10 relaxation, 3 runs (69 atoms): 280 to 371 s each on 8 vCPUs (AMD EPYC).", "r²SCAN+rVV10 forces at displaced structures, for vibrations, in the DFT code (69 atoms): 3,293 s on 8 vCPUs (AMD EPYC).", "r²SCAN+rVV10 single point (69 atoms): 477 s on 16 vCPUs (AMD EPYC).", "rev-vdW-DF2 relaxation (69 atoms): 175 s on 8 vCPUs (AMD EPYC).", "rev-vdW-DF2 single point (69 atoms): 99 s on 16 vCPUs (AMD EPYC).", "vdW-DF2 relaxation (69 atoms): 276 s on 8 vCPUs (AMD EPYC).", "vdW-DF2 single point (69 atoms): 202 s on 16 vCPUs (AMD EPYC)."]}